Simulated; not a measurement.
{"formula": "Fe2RhAu", "space_group": "P4/mmm", "property": "Bader charges", "method": {"name": "r²SCAN, with Bader's analysis of the density", "program": "our DFT code", "known_error": "In our tests on over 100 crystals, our DFT code's and VASP's mean charges of an element differed by 0.01 e in the median, and by about 0.3 e at most, in perchlorates, where our DFT code's match a calculation with all the electrons."}, "notes": ["A Bader charge is not an oxidation state: in a salt it's usually smaller, and in an alloy it also counts how the atoms share the space.", "Our own script averages the atoms' charges, and gives any maximum of the density on a bond between two like atoms of a non-metal or metalloid to those atoms.", "Electrons between the atoms, as in an electride, count as an atom's unless the density has a maximum there.", "The values leave out spin–orbit coupling.", "The remaining notes are on the crystal's structure and ground state.", "r²SCAN puts the magnetic metals Cr, Fe and Co too low in energy beside many of their compounds, so one that has been made can seem unstable, most of all where that element is among its competing phases.", "The magnetic orders were compared without spin–orbit coupling, which is strong on Rh, and can change which is lowest.", "r²SCAN can give a metal moments that are too large, or that the real one lacks, and can choose the wrong order."], "values": {"mean_charges_e": {"Fe": 0.65, "Rh": -0.45, "Au": -0.84}, "mean_basin_volumes_Å3": {"Fe": 10.8, "Rh": 16.2, "Au": 18.4}}, "structure": {"cell": {"a": 3.881, "c": 3.727}, "sites": [["Fe", "2e", 0, 0.5, 0.5], ["Rh", "1a", 0, 0, 0], ["Au", "1c", 0.5, 0.5, 0]], "relaxed_in": "r²SCAN", "starting_structure": "a calculated one from the Alexandria database"}, "ground_state": {"method": "r²SCAN", "program": "our DFT code", "energy_above_hull_meV_per_atom": 97, "magnetic_order": "ferromagnetic"}, "run_times": {"this_property": ["Our DFT code, r²SCAN single point with Bader charges (4 atoms, 3,718 k-points, spin-polarised): 99 s on 4 vCPUs (Intel Xeon)."]}}